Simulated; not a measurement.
{"formula": "Y7Ir2Se2", "space_group": "Imm2", "property": "Bader charges", "method": {"name": "r²SCAN, with Bader's analysis of the density", "program": "our DFT code", "known_error": "In our tests on over 100 crystals, our DFT code's and VASP's mean charges of an element differed by 0.01 e in the median, and by about 0.3 e at most, in perchlorates, where our DFT code's match a calculation with all the electrons."}, "notes": ["Sites are numbered by element in the order of the structure's list, and are given only where an element's atoms differ by 0.05 e or more.", "A Bader charge is not an oxidation state: in a salt it's usually smaller, and in an alloy it also counts how the atoms share the space.", "Our own script averages the atoms' charges, and gives any maximum of the density on a bond between two like atoms of a non-metal or metalloid to those atoms.", "Electrons between the atoms, as in an electride, count as an atom's unless the density has a maximum there.", "The values leave out spin–orbit coupling."], "values": {"mean_charges_e": {"Y": 1.37, "Ir": -3.17, "Se": -1.63}, "charges_of_unlike_sites_e": {"Y1": 0.96, "Y2": 1.54, "Y3": 1.33, "Y4": 1.45, "Se1": -1.61, "Se2": -1.66}, "mean_basin_volumes_Å3": {"Y": 18.9, "Ir": 39.5, "Se": 32.5}}, "structure": {"cell": {"a": 3.923, "b": 15.233, "c": 9.252}, "sites": [["Y", "2a", 0, 0, 0], ["Y", "4d", 0, 0.1235, 0.4068], ["Y", "4d", 0, 0.3162, 0.6195], ["Y", "4d", 0, 0.3605, 0.2548], ["Ir", "4d", 0, 0.2408, 0.9209], ["Se", "2a", 0, 0, 0.6559], ["Se", "2b", 0, 0.5, 0.7515]], "relaxed_in": "r²SCAN", "starting_structure": "a calculated one, made by putting other elements into a structure from the Materials Project or the Crystallography Open Database and relaxing it with the learned potential PET-OMat"}, "ground_state": {"method": "r²SCAN", "program": "our DFT code", "energy_above_hull_meV_per_atom": 13, "magnetic_order": "none"}, "run_times": {"this_property": ["Our DFT code, r²SCAN single point with Bader charges (11 atoms, 400 k-points): 21 s on 16 vCPUs (AMD EPYC)."]}}